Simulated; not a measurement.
{"layers_of": "chd", "formula": "C6H8", "series": "Only the coverage changes.", "abbreviations": {"chd": "1,3-cyclohexadiene, C6H8"}, "face": "Rh(211)", "about": "Part of a network of reactions for the thermal atomic layer deposition of Rh on itself. The slab was cut from the crystal at rev-vdW-DF2's lattice (a = 3.811 Å), and is 8.4 Å thick, with its lowest 50% of atoms held. It has (111) terraces three atoms wide, between (100) steps. In rev-vdW-DF2's tests of this slab with Cl, CO and an adatom, a finer k-mesh than the energies' moved an energy of adsorption by up to 0.02 eV (1.3%), a wider cell (where the site was the same) by 0.006 eV (0.4%), and more held layers by 0.03 eV (1.7%), where the percentages are of those energies' mean size. The clean slab has no moment in rev-vdW-DF2, but r²SCAN+rVV10 has a magnetic state that is 2 meV an atom lower, which isn't used.", "method": "Plane-wave PAW DFT in our DFT code. rev-vdW-DF2 made the structures and vibrations, from starts that learned potentials proposed, and r²SCAN+rVV10, optB88-vdW and RPBE are single points on those structures. optB88-vdW is close kin to rev-vdW-DF2, so their agreement shows little. RPBE has no dispersion, so it binds large fragments too weakly, to the slab and to each other. A star marks what is adsorbed. Energies are electronic, with no zero-point energy unless they say so. PET-MAD ran with D3 dispersion. The slab is Rh72, with its lowest 36 atoms held, in a cell of 1.07 nm² by 27.5 Å, with a dipole correction. Its k-mesh is 2×2 shifted for structures and 3×3 for energies, which are extrapolated from a Gaussian smearing of 0.2 eV. Each energy had a search for lower electronic states. rev-vdW-DF2's also tested for a magnet, and the other methods have spin only where it found one. Each layer is the lowest that was found with every copy whole and touching the slab, and with no atom of the slab over about 1.8 Å from its site. It has to repeat with the cell, so an order that doesn't fit is missed. Copies may not come within bonding distance, of about 1.25 single bonds, except by metal, Si or B atoms, or as bare P. Nothing here tests a layer against breaking up, or against a compound of the film. The cell holds only a few copies, and some counts can't pack evenly in it. So where the binding jumps, and by how much, depends on the cell as well as on the ligand. ", "known_errors": ["Against 9 binding energies of H, O and small molecules on Ru, Rh and Ir, derived from measurements, the mean absolute error was 0.33 eV (29% of the mean size) in rev-vdW-DF2, 0.49 (43%) in r²SCAN+rVV10, 0.33 (29%) in optB88-vdW and 0.29 (25%) in RPBE. In rev-vdW-DF2, all of them were too strong. RPBE's error is mostly that of NH₃ and two alkanes, which it binds too weakly or not at all. In rev-vdW-DF2, 7 differences between them of over 0.2 eV (0.61 on average) were 25% off, and 100% had the right sign. So rev-vdW-DF2 missed our pass mark (0.2 eV and 25%, with differences under 50% off and 85% right in sign). Trends between faces are barely tested. No measured case had a halogen, a precursor or a large ligand, or was on Mo or a compound.", "Against the 7 densest layers seen in vacuum on Ru and Rh, the mean absolute error was 0.10 of a layer (17% of the mean size) in rev-vdW-DF2, 0.14 (23%) in r²SCAN+rVV10, 0.10 (17%) in optB88-vdW and 0.08 (14%) in RPBE. Ours end where one more molecule binds by under 30 kT, partly at assumed temperatures, and Cl's and Br's were 56% and 31% too dense in rev-vdW-DF2, though slow sticking may limit the measured ones. Against 2 measured falls of binding with coverage on Ru, the mean absolute error was 0.18 eV (41% of the mean size) in rev-vdW-DF2, 0.15 (34%) in r²SCAN+rVV10, 0.18 (40%) in optB88-vdW and 0.07 (16%) in RPBE. So rev-vdW-DF2 met our pass mark (20% in the layers, and 0.2 eV and 50% in the falls). No measured case was of a large ligand, or on Mo or a compound.", "For 42 random fragments and faces, a search twice as long from another seed differed by 0.010 eV a copy on average over 216 counts (4% of their mean change with coverage), and 0.24 at worst, where no atom of the slab had moved by over 0.8 Å. Where one had, it was 0.037 eV a copy on average over 69 counts (11% of their mean change with coverage), and 0.23 at worst.", "In 54 random cases with no spin in the narrower cells, VASP's r²SCAN+rVV10 gave the changes in a copy's mean energy with coverage within 0.011 eV of this program's on average (2.4% of their mean size), and 0.05 eV at worst."], "search": "At each count the learned potential PET-MAD began 64 to 96 relaxations, of ordered and random arrangements and of changes to the lowest. Another learned potential also ranked the lowest, with short anneals. DFT relaxed up to 4 of each count, and a lower one may exist.", "reaction": "chd(g) → chd*", "how_to_read": "A further copy's energy is the mean for those added since the row before. Structures have z from the clean slab's highest atom, and leave out H. Distances between copies leave out H.", "clean_face_in_rev-vdW-DF2": {"sides_Å": [[10.44, 0.0], [-2.09, 10.23]], "repeats_of_its_smallest_cell": 6, "work_function_eV": 5.15, "highest_atoms_Å": "Rh 5.91 0.85 -2.24; Rh 5.91 9.37 -2.24; Rh 3.82 2.55 -2.24; Rh 8.00 7.67 -2.24; Rh -0.35 5.96 -2.24; Rh 1.74 4.26 -2.24; Rh 0.00 8.52 -1.37; Rh 2.08 6.82 -1.37; Rh 0.00 0.00 -1.37; Rh 4.17 5.11 -1.37; Rh 6.26 3.41 -1.37; Rh 8.35 1.70 -1.37; Rh 2.43 9.36 -0.72; Rh 4.51 7.66 -0.72; Rh 2.43 0.84 -0.72; Rh 6.60 5.95 -0.72; Rh 8.69 4.25 -0.72; Rh 0.34 2.55 -0.72; Rh 4.83 1.66 0.00; Rh 6.92 -0.05 0.00; Rh 2.75 3.36 0.00; Rh 6.92 8.48 0.00; Rh -1.43 6.77 0.00; Rh 0.66 5.07 0.00"}, "layers": [{"copies": 1, "per_nm²": 0.9, "each_further_copy_eV": {"rev-vdW-DF2": -2.94, "r²SCAN+rVV10": -3.33, "optB88-vdW": -2.88, "RPBE": -1.52, "range": "1.81 eV, 68% of their mean size (0.45 eV without RPBE)", "signs": "agree"}, "in_rev-vdW-DF2": {"copies_by_their_bonds": {"C to 1 Rh (×4)": 1}, "bonds_to_the_slab_Å": {"C–Rh": "2.15 to 2.19"}, "mean_bader_charge_e": -0.05, "work_function_eV": 4.39, "largest_move_of_a_slab_atom_Å": 0.08, "structure_Å": "C 6.16 0.00 2.12; C 4.95 0.83 2.08; C 5.06 2.24 2.13; C 6.37 2.89 2.52; C 7.64 2.09 2.17; C 7.44 0.59 2.09"}}, {"copies": 2, "per_nm²": 1.9, "each_further_copy_eV": {"rev-vdW-DF2": -2.88, "r²SCAN+rVV10": -3.26, "optB88-vdW": -2.85, "RPBE": -1.32, "range": "1.94 eV, 75% of their mean size (0.41 eV without RPBE)", "signs": "agree"}, "mean_of_all_copies_eV": {"rev-vdW-DF2": -2.91, "r²SCAN+rVV10": -3.3, "optB88-vdW": -2.87, "RPBE": -1.42}, "in_rev-vdW-DF2": {"copies_by_their_bonds": {"C to 1 Rh (×4)": 2}, "bonds_to_the_slab_Å": {"C–Rh": "2.14 to 2.18"}, "to_the_nearest_other_copy_Å": "4.04", "mean_bader_charge_e": -0.12, "work_function_eV": 3.97, "largest_move_of_a_slab_atom_Å": 0.09, "structure_Å": "C -1.30 5.93 2.08; C -0.06 5.15 2.12; C 1.20 5.79 2.07; C 1.33 7.30 2.15; C 0.03 8.04 2.53; C -1.25 7.35 2.14; C 4.96 0.81 2.08; C 6.19 0.03 2.12; C 7.46 0.67 2.07; C 7.59 2.18 2.16; C 6.30 2.92 2.53; C 5.01 2.23 2.14"}}, {"copies": 3, "per_nm²": 2.8, "each_further_copy_eV": {"rev-vdW-DF2": -0.7, "r²SCAN+rVV10": -1.12, "optB88-vdW": -0.56, "RPBE": 1.68, "range": "2.80 eV, 276% of their mean size (0.56 eV without RPBE)", "signs": "differ, but only by RPBE's"}, "mean_of_all_copies_eV": {"rev-vdW-DF2": -2.17, "r²SCAN+rVV10": -2.57, "optB88-vdW": -2.1, "RPBE": -0.39}, "in_rev-vdW-DF2": {"copies_by_their_bonds": {"C to 1 Rh (×4)": 2, "C to 1 Rh (×3); C to 2 Rh; H to 1 Rh": 1}, "bonds_to_the_slab_Å": {"C–Rh": "2.10 to 2.47", "H–Rh": "1.93"}, "to_the_nearest_other_copy_Å": "3.01 to 3.31", "mean_bader_charge_e": -0.2, "work_function_eV": 3.68, "largest_move_of_a_slab_atom_Å": 0.26, "structure_Å": "C -0.86 8.41 1.33; C 0.27 9.17 0.82; C 1.64 8.80 1.20; C 1.84 7.42 1.79; C 0.70 7.02 2.73; C -0.67 7.23 2.11; C 4.83 3.12 1.87; C 3.74 4.09 1.83; C 2.40 3.70 2.13; C 2.06 2.36 2.75; C 3.30 1.53 3.12; C 4.56 1.81 2.33; C 4.76 9.62 2.08; C 5.43 8.34 1.99; C 6.77 8.24 2.41; C 7.32 9.43 3.17; C 7.02 10.75 2.44; C 5.54 10.81 2.07"}}, {"copies": 4, "per_nm²": 3.7, "each_further_copy_eV": {"rev-vdW-DF2": 0.33, "r²SCAN+rVV10": -0.01, "optB88-vdW": 0.41, "RPBE": 2.63, "range": "2.64 eV, 312% of their mean size (0.42 eV without RPBE)", "signs": "too near zero to tell"}, "mean_of_all_copies_eV": {"rev-vdW-DF2": -1.55, "r²SCAN+rVV10": -1.93, "optB88-vdW": -1.47, "RPBE": 0.37}, "in_rev-vdW-DF2": {"copies_by_their_bonds": {"C to 1 Rh (×2)": 1, "C to 1 Rh (×3); C to 2 Rh": 1, "C to 1 Rh (×2); C to 2 Rh (×2); H to 1 Rh (×2)": 1, "C to 1 Rh (×3); C to 2 Rh; H to 1 Rh (×2)": 1}, "bonds_to_the_slab_Å": {"C–Rh": "2.11 to 2.52", "H–Rh": "1.82 to 2.01"}, "to_the_nearest_other_copy_Å": "3.08 to 3.18", "mean_bader_charge_e": -0.26, "work_function_eV": 3.56, "largest_move_of_a_slab_atom_Å": 0.23, "structure_Å": "C 3.95 2.46 3.05; C 4.39 1.35 2.20; C 5.78 1.06 2.08; C 6.74 2.00 2.79; C 6.18 2.52 4.12; C 4.77 3.01 3.97; C 0.05 6.43 2.11; C 0.93 5.30 2.25; C 0.39 4.00 2.12; C -1.06 3.73 2.41; C -1.81 4.97 2.88; C -1.36 6.26 2.23; C 3.33 6.52 0.73; C 4.11 5.28 0.75; C 5.51 5.43 1.25; C 5.69 6.37 2.46; C 4.54 7.35 2.71; C 3.72 7.66 1.49; C -3.24 10.38 1.25; C -2.07 11.10 0.70; C -0.71 10.83 1.22; C -0.58 9.53 1.98; C -1.73 9.40 2.98; C -3.07 9.40 2.26"}}], "denser_layers": "With 5 copies PET-MAD's relaxations left no such layer: two copies came within bonding distance (20 starts); a copy rose out of contact with the slab (12 starts). DFT didn't try that count. So the last row is where the search ended, and a real layer may saturate before or after it.", "whether_the_methods_agree_on_further_copies": {"margin_eV": 0.05, "on_each_member's_sign": {"agree": 2, "disagree": 1, "too_close_to_tell": 1}, "on_each_pair's_order": {"agree": 5, "disagree": 0, "too_close_to_tell": 1}}, "run_times": ["a search for a fragment's layers with the learned potential PET-MAD (156 atoms): 2,297 s on 16 vCPUs (AMD EPYC).", "anneals by molecular dynamics, and relaxations with a learned potential, and not DFT, 4 runs (86 to 128 atoms): 84 to 109 s each on one shared H100.", "relaxations with a learned potential, and not DFT, 4 runs (86 to 128 atoms): 1 to 2 s each on one shared H100.", "rev-vdW-DF2 relaxation of a slab in our DFT code, 18 runs (72 to 128 atoms): 34 to 441 s each on 16 vCPUs (AMD EPYC).", "rev-vdW-DF2 single point on a slab in our DFT code, with a search for lower electronic states, 6 runs (72 to 128 atoms): 21 to 661 s each on 16 vCPUs (AMD EPYC).", "r²SCAN+rVV10 single point on a slab in our DFT code, with a search for lower electronic states, 5 runs (72 to 128 atoms): 139 to 322 s each on 16 vCPUs (AMD EPYC).", "optB88-vdW single point on a slab in our DFT code, with a search for lower electronic states, 5 runs (72 to 128 atoms): 38 to 101 s each on 16 vCPUs (AMD EPYC).", "RPBE single point on a slab in our DFT code, with a search for lower electronic states, 5 runs (72 to 128 atoms): 29 to 85 s each on 16 vCPUs (AMD EPYC)."]}